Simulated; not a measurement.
{"fragment": "Si", "formula": "Si", "face": "θ-CuAl₂(101)", "about": "Part of a network of reactions for the thermal atomic layer deposition of CuAl2 on itself. The slab was cut from the crystal at rev-vdW-DF2's lattice (a = 6.044, c = 4.870 Å), and is 6.3 Å thick, with its lowest 42% of atoms held and Al and Cu outermost. In rev-vdW-DF2 its surface energy is 20% above that of the lowest face that was tried, (001), at chemical potentials midway between those of the film's equilibria with its two neighbouring solids. In rev-vdW-DF2's tests of this slab with Cl, CO and an adatom, a finer k-mesh than the energies' moved an energy of adsorption by up to 0.03 eV (2.5%), a wider cell (where the site was the same) by 0.01 eV (1.1%), and more held layers by 0.11 eV (10.4%), where the percentages are of those energies' mean size. By rev-vdW-DF2's static energies this ending would take up more Al even at the film's Al-poor limit, so a lone fragment here binds to a face that would probably be partly covered. The film is taken to be this form of the crystal, though it may grow in another, or be amorphous.", "method": "Plane-wave PAW DFT. rev-vdW-DF2 made the structures and vibrations, from starts that learned potentials proposed, and r²SCAN+rVV10, optB88-vdW and RPBE are single points on those structures. optB88-vdW is close kin to rev-vdW-DF2, so their agreement shows little, and RPBE has no dispersion, so it binds large fragments too weakly. A star marks what is adsorbed. Each fragment is alone in its cell on a clean face, where a film that grows is crowded and rough. Energies are electronic, with no zero-point energy unless they say so. The slab is Al48Cu24, with its lowest 30 atoms held, in a cell of 1.41 nm² by 20 Å, with a dipole correction. Its k-mesh is 2×2 shifted for structures and 3×3 shifted for energies, which are extrapolated from a Gaussian smearing of 0.2 eV. Each energy had a search for lower electronic states. rev-vdW-DF2's also tested for a magnet, and the other methods have spin only where it found one. Free molecules and solids were relaxed in rev-vdW-DF2 too, in cells and meshes of their own, and each method has one cutoff for them and the slab. Atoms count as bonded within 1.22 times the sum of their covalent radii plus 0.1 Å, and hollows of different stacking aren't told apart. Wavenumbers are with the slab held still, so by the reduced mass the stretch of a bond to one of its atoms is too low, by up to about half where that atom is much the lighter.", "search": "The learned potential PET-MAD relaxed 32 starts, which were made by docking it at random sites. Another learned potential relaxed 48 more starts. DFT relaxed 2 of the proposed structures.", "known_errors": ["Against 9 binding energies of H, O and small molecules on Ru, Rh and Ir, derived from measurements, the mean absolute error was 0.33 eV (29% of the mean size) in rev-vdW-DF2, 0.49 (43%) in r²SCAN+rVV10, 0.33 (29%) in optB88-vdW and 0.29 (25%) in RPBE. In rev-vdW-DF2, all of them were too strong. RPBE's error is mostly that of NH₃ and two alkanes, which it binds too weakly or not at all. In rev-vdW-DF2, 7 differences between them of over 0.2 eV (0.61 on average) were 25% off, and 100% had the right sign. So rev-vdW-DF2 missed our pass mark (0.2 eV and 25%, with differences under 50% off and 85% right in sign). Trends between faces are barely tested. No measured case had a halogen, a precursor or a large ligand, or was on Mo or a compound.", "No measured case had B, Si, P, a bare cluster or a C–C scission, and the error in an energy of formation grows with each atom.", "A random 75 early fragments were searched again, about three times as hard and from another seed. In rev-vdW-DF2 that found a state over 0.1 eV lower (3% of a mean formation energy) in 6 of them, by at most 0.8 eV. The larger ones among them had had about 50 to 65 starts on PET-MAD, where later ones have 112."], "formation_energy_eV": {"reaction": "SiH4(g) → Si* + 2 H2(g)", "rev-vdW-DF2": -0.05, "r²SCAN+rVV10": -0.05, "optB88-vdW": 0.11, "RPBE": 0.11, "range": "0.16 eV, of values near zero (0.16 eV without RPBE)", "signs": "differ"}, "in_rev-vdW-DF2": {"bonded": "Si to 5 Al and 1 Cu", "bonds_to_the_slab_Å": {"Si1–Cu(s)": [2.42], "Si1–Al(s)": [2.55, 2.62, 2.62, 2.66, 2.85]}, "bader_charge_e": -1.3, "work_function_eV": {"clean": 4.6, "with_it": 4.56}, "d_band_centre_of_the_bonded_atoms_when_clean_eV": -3.3, "largest_move_of_a_slab_atom_Å": 0.2, "wavenumbers_cm-1": "182 205 269", "poses_and_their_eV_above_it_on_the_structures_mesh": [["Si to 5 Al and 1 Cu", 0.0], ["Si to 2 Al and 1 Cu", 0.75]], "structure_Å": "Si1 0.00 0.00 0.51; Al(s) 0.28 0.18 -2.02; Al(s) -1.74 1.68 -0.60; Al(s) 1.27 -2.27 -0.65; Cu(s) 2.29 0.08 -0.24; Al(s) 1.02 2.35 -0.04; Al(s) -1.98 -1.64 0.03"}, "run_times": ["a search for a fragment's poses with the learned potential PET-MAD (73 atoms): 49 s on 16 vCPUs (Intel Xeon).", "relaxations with a learned potential, and not DFT (73 atoms): 2 s on one shared H100.", "rev-vdW-DF2 relaxation of a slab, 3 runs (72 to 73 atoms): 32 to 53 s each on 16 vCPUs (AMD EPYC, Intel Xeon).", "rev-vdW-DF2 single point on a slab, with a search for lower electronic states, 3 runs (72 to 73 atoms): 13 to 301 s each on 16 vCPUs (AMD EPYC, Intel Xeon).", "r²SCAN+rVV10 single point on a slab, with a search for lower electronic states, 2 runs (72 to 73 atoms): 67 to 148 s each on 16 vCPUs (AMD EPYC, Intel Xeon).", "optB88-vdW single point on a slab, with a search for lower electronic states, 2 runs (72 to 73 atoms): 34 to 42 s each on 16 vCPUs (AMD EPYC, Intel Xeon).", "RPBE single point on a slab, with a search for lower electronic states, 2 runs (72 to 73 atoms): 50 to 53 s each on 16 vCPUs (Intel Xeon).", "rev-vdW-DF2 force constants of an adsorbate by finite differences in the DFT code (73 atoms): 116 s on 16 vCPUs (Intel Xeon)."]}